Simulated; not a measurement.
{"formula": "Zr5In4", "space_group": "P6_3/mcm", "property": "magnetic moments under pressure", "method": {"name": "r²SCAN, from cells of slightly less and more volume with the shape and atoms relaxed, at 0 K", "program": "dft", "known_error": "In our tests of r²SCAN on three strongly magnetic metals, the net moment's fall with pressure was within 12% of the measured one in two of them, but three times too small in YFe₂, and in 29 crystals whose d ln m/d ln V was 1 or more, another meta-GGA found no magnetic order in half, and typically differed by a factor of two in the rest."}, "caution": "Some of these results are doubtful; see the notes after them.", "values": {"log_moment_slope_with_log_volume": 5.89, "hydrostatic_bulk_modulus_GPa": 98.4}, "structure": {"cell": {"a": 8.809, "c": 5.997}, "sites": [["Zr", "4d", "1/3", "2/3", 0], ["Zr", "6g", 0.2929, 0, 0.25], ["In", "2b", 0, 0, 0], ["In", "6g", 0.6269, 0, 0.25]], "relaxed_in": "r²SCAN", "starting_structure": "a calculated one from the Alexandria database"}, "ground_state": {"method": "r²SCAN", "program": "dft", "energy_above_hull_meV_per_atom": 29, "magnetic_order": "antiferromagnetic"}, "notes_on_the_results": {"notes": ["With 2% less and more volume (steps of 0.02 in ln V), and the shape and atoms relaxed, in the same magnetic order, the pressure changes by +2.05 and −1.88 GPa, which is a bulk modulus of 98.4 GPa. Each 1% of volume changes a by 0.31% and c by 0.38%.", "The integral of the spin density's size, which is 0.12 μB per atom, changes by −11.96% when squeezed and by +11.59% when stretched, so d ln m/d ln V is 5.89.", "Its elastic constants didn't settle whether the structure is mechanically stable, and these results are for it with its symmetry kept.", "The remaining notes are on the crystal's structure and ground state.", "DFT often gives a metal weak moments that the real one lacks, so this one's may not be real.", "In its magnetic order, a distortion shifts atoms by up to 0.01 Å, which is averaged out in the structure that is given."]}, "run_times": {"this_property": ["r²SCAN relaxation in a fixed cell, 5 runs (36 atoms, 180 k-points, spin-polarised): from 3.0 min (3 steps) to 6.6 min (4 steps) on 16 vCPUs (Intel Xeon), summing to 22 min."]}}